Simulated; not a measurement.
{"formula": "Sc3Ni8In", "space_group": "R3m", "property": "relaxed structure and formation energy", "method": {"name": "r²SCAN", "program": "dft", "known_error": "On alloys and other crystals with few anions or none in our tests, it missed measured formation enthalpies by 0.05 eV per atom and volumes by 1.5% on average. Its competing phases and elements may have used any of our builds. Put on one zero, their energies agreed within 0.13 meV per atom in nine of ten, but about one magnetic run in fifty ended in another state."}, "notes": ["A learned potential took the relaxation's first steps, and DFT finished it. No distortion of lower symmetry was looked for, except any that an order of spins or orbitals brings, so the crystal may be unstable against one.", "The hull is built from a list of measured and predicted phases of these elements, in the same method. Most of those were relaxed by a learned potential and then loosely by DFT, which in a few left the potential's cell as it was.", "In our tests the cohesive energies of 22 transition metals missed by 0.4 eV per atom on average, and a compound carries its elements' errors in proportion.", "The states at the Fermi level are averaged over about 0.1 eV.", "A label such as Sc1 counts that element's sites, in the structure's order.", "The formation energy is relative to hcp Sc (ferromagnetic in r²SCAN, unlike the real metal; the moments lower that metal by about 40 meV per Sc atom), ferromagnetic fcc Ni and tetragonal In.", "Our list of phases has no other structure of this formula, so none was compared."], "structure": {"cell": {"a": 4.836, "c": 23.757}, "sites": [["Sc", "3a", 0, 0, 0], ["Sc", "3a", 0, 0, 0.1263], ["Sc", "3a", 0, 0, 0.5049], ["Ni", "3a", 0, 0, 0.3145], ["Ni", "3a", 0, 0, 0.8142], ["Ni", "9b", 0.1665, 0.8335, 0.3988], ["Ni", "9b", 0.1675, 0.8325, 0.8971], ["In", "3a", 0, 0, 0.6284]], "relaxed_in": "r²SCAN", "before_relaxation": {"source": "a calculated one from the Alexandria database", "space_group": "R3m", "cell": {"a": 4.881, "c": 24.037}, "sites": [["Sc", "3a", 0, 0, 0], ["Sc", "3a", 0, 0, 0.1265], ["Sc", "3a", 0, 0, 0.5046], ["Ni", "3a", 0, 0, 0.3145], ["Ni", "3a", 0, 0, 0.8142], ["Ni", "9b", 0.1664, 0.8336, 0.3989], ["Ni", "9b", 0.1675, 0.8325, 0.8969], ["In", "3a", 0, 0, 0.6282]]}}, "values": {"formation_energy_eV_per_atom": -0.444, "energy_above_hull_meV_per_atom": 0, "cohesive_energy_eV_per_atom": 4.75, "band_gap_eV": 0.0, "states_at_fermi_level_per_eV_per_atom": 0.81, "unenhanced_sommerfeld_coefficient_mJ_per_K2_per_mol_of_atoms": 1.9, "density_g_per_cm3": 7.45, "volume_Å3_per_atom": 13.36, "magnetic_order": "none", "dimensions_of_bonding": 3, "is_polar": true, "nearest_neighbours_Å": {"Ni–Ni": 2.4, "Sc–Ni": 2.79, "Ni–In": 2.83}, "neighbours": {"Sc1": "12 Ni (3 at 2.82, 3 at 2.83 and 6 at 2.87 Å), 3 In at 2.94 Å and 1 Sc at 3.00 Å", "Sc2": "12 Ni (6 at 2.82 and 6 at 2.84 Å) and 4 Sc (3 at 2.99 and 1 at 3.00 Å)", "Sc3": "12 Ni (6 at 2.79, 3 at 2.85 and 3 at 2.88 Å), 1 In at 2.93 Å and 3 Sc at 2.99 Å", "Ni1": "6 Ni (3 at 2.43 and 3 at 2.44 Å), 3 Sc at 2.83 Å and 3 In at 2.83 Å [icosahedron]", "Ni2": "6 Ni (3 at 2.40 and 3 at 2.42 Å) and 6 Sc (3 at 2.84 and 3 at 2.85 Å) [icosahedron]", "Ni3": "6 Ni (1 at 2.40, 4 at 2.42 and 1 at 2.44 Å), 5 Sc (2 at 2.82, 2 at 2.87 and 1 at 2.88 Å) and 1 In at 2.83 Å [icosahedron]", "Ni4": "6 Ni (2 at 2.41, 1 at 2.42 and 3 at 2.43 Å), 4 Sc (2 at 2.79, 1 at 2.82 and 1 at 2.84 Å) and 2 In at 2.86 Å [icosahedron]", "In": "12 Ni (6 at 2.83 and 6 at 2.86 Å) and 4 Sc (1 at 2.93 and 3 at 2.94 Å)"}, "lowest_mixture_of_other_formulas": [{"formula": "ScNi2", "space_group": "Fd-3m", "share_of_atoms": 0.5, "formation_energy_eV_per_atom": -0.488, "structure_is_from": "the Materials Project"}, {"formula": "ScNi4In", "space_group": "F-43m", "share_of_atoms": 0.5, "formation_energy_eV_per_atom": -0.4, "structure_is_from": "the Materials Project"}], "energy_above_that_mixture_meV_per_atom": 0}, "notes_on_the_results": {"notes": ["The relaxed crystal is itself among the listed phases, one from Alexandria.", "No lower state came from starting with parallel or opposed spins."]}, "run_times": {"relaxation_and_ground_state": ["The learned potential PET-OMat, first guess at the structure, which DFT may not use (12 atoms): 10 s on 4 vCPUs (AMD EPYC).", "r²SCAN single point, 11 runs (12 atoms): from 12 s (242 k-points, light settings) to 49 s (242 k-points, spin-polarised, light settings) on 4 vCPUs (AMD EPYC), summing to 7.0 min.", "r²SCAN single point (12 atoms, 242 k-points, spin-polarised, light settings): 41 s on 16 vCPUs (AMD EPYC).", "r²SCAN relaxation (12 atoms, 256 k-points, 5 steps): 13 s on 16 vCPUs (AMD EPYC).", "r²SCAN single point with band energies (12 atoms, 256 k-points, bands at 154 k-points): 18 s on 16 vCPUs (AMD EPYC).", "Together these used 48 vCPU-minutes."]}}